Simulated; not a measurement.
{"formula": "Ti2ReZn", "space_group": "P4/mmm", "property": "electric field gradients and quadrupole couplings", "method": {"name": "r²SCAN", "program": "dft", "known_error": "In our tests on 74 crystals, 83 quadrupole couplings of various elements lay typically 10% from the measured ones, and within 25% four times in five, though small ones can be far off."}, "notes": ["The gradients are for atoms at rest. Vzz is the tensor's principal value of largest size. A coupling is the size of eQVzz/h, for the isotope's tabulated quadrupole moment Q (Stone, IAEA, INDC(NDS)-0833, 2021). The gradients are calculated with harder PAW data than usual, which can change the gradients at elements other than Re by about a tenth.", "Spin–orbit coupling is left out, which can move the gradients at and beside Re. In our tests it moved some heavy elements' by next to nothing, and Bi's in Bi₂Se₃ by over half."], "caution": "Some of these results are doubtful; see the notes after them.", "values": {"sites": {"Ti": {"Vzz_1e21_V_per_m2": 0.42, "asymmetry": 0.0, "isotope": "49Ti", "quadrupole_coupling_size_MHz": 2.53, "highest_NQR_line_MHz": 0.542}, "Re": {"Vzz_1e21_V_per_m2": 14.7, "asymmetry": 0.0, "Vzz_axis": "along c", "isotope": "187Re", "quadrupole_coupling_size_MHz": 690, "highest_NQR_line_MHz": 207}, "Zn": {"Vzz_1e21_V_per_m2": -1.46, "asymmetry": 0.0, "isotope": "67Zn", "quadrupole_coupling_size_MHz": 4.3, "highest_NQR_line_MHz": 1.29}}}, "structure": {"cell": {"a": 3.166, "c": 6.078}, "sites": [["Ti", "2g", 0, 0, 0.2394], ["Re", "1c", 0.5, 0.5, 0], ["Zn", "1d", 0.5, 0.5, 0.5]], "relaxed_in": "r²SCAN", "starting_structure": "a calculated one from the Open Quantum Materials Database"}, "ground_state": {"method": "r²SCAN", "program": "dft", "energy_above_hull_meV_per_atom": 0, "magnetic_order": "none"}, "notes_on_the_results": {"notes": ["By Löwdin's projections, Re's d orbitals hold 6.23 electrons, and dxy + dx²−y² − (dxz + dyz)/2 − dz² is −0.02, with z along the axis of Vzz. These counts move charge from anions to cations, so they compare only between sites with like neighbours, and to about 0.03 electron. A positive imbalance makes Vzz more positive, but uneven p orbitals, which aren't counted, often outweigh it.", "At Ti and Zn, a coarser mesh of k-points may change the gradient by up to a quarter, or by 0.04 × 10²¹ V/m² where it is small.", "The remaining notes are on the crystal's structure and ground state.", "Learned potentials relaxed some other structures of this formula and put them higher, and DFT didn't calculate them, so one may still be lower."]}, "run_times": {"this_property": ["r²SCAN single point with electric field gradients (4 atoms, 16,250 k-points, 800 eV cutoff): 20 s on 16 vCPUs (AMD EPYC).", "r²SCAN single point with electric field gradients (4 atoms, 6,498 k-points, 800 eV cutoff): 77 s on 4 vCPUs (Intel Xeon).", "r²SCAN single point (4 atoms, 3,388 k-points): 35 s on 4 vCPUs (Intel Xeon).", "Together these used 13 vCPU-minutes."]}}